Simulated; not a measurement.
{"material": "amorphous La₀.₇B₀.₃O₁.₀₉N₀.₂₇ on 4H-SiC", "family": "amorphous insulators on GaN and silicon carbide", "design": {"channel": "4H-SiC", "host": "La", "guest": "B", "share": 0.3, "nitrogen": 0.2}, "what": "one periodic stack of amorphous La₀.₇B₀.₃O₁.₀₉N₀.₂₇ and 4H-SiC(0001), with two interfaces", "formula": "La28B12C120H24N12O54Si120", "method": "Quenched from the melt with the learned potential PET-MAD, and partly relaxed in r²SCAN with the channel's inner planes held. The barriers use this stack's line-up, HSE06 edges for the channel, and dielectric-dependent PBE0 edges for the vibrating glass. The channel is two mirrored halves, whose backs are capped with hydrogen and face each other across a gap.", "check_against_measurements": {"summary": "Barriers for holes were compared with 18 photoemission values from three groups, mostly of simple oxides on GaN. A change of insulator within one group's values was 0.63 eV off, against 1.03 eV for predicting no change, but among the metal oxides alone it was hardly better than predicting no change. Barriers for electrons failed the same check (1.6 eV off, no better than no change), and oxynitrides, the interface's own dipole and the other properties are unchecked.", "properties": {"barrier for holes": {"bar": "missed, with an error in a change of 0.63 eV, where 0.5 was allowed and predicting no change gives 1.03", "least_change_taken_as_resolved": "0.65 eV"}}, "failed": {"barrier for electrons": "an error in a change of 1.63 eV, against a bar of 0.50 and 1.60 for predicting no change"}}, "known_limit": "Against 12 measured cases on GaN and SiC, ten of this method's conduction edges were within about 0.8 eV, as often high as low. MgO's was about 3 eV too low, and that of an oxide of Al and Ti 1.5 eV too high. So a change in the barrier for electrons between insulators was no better than predicting none.", "caveats": ["By our own rule, a cell is partly crystallised if its cations' strongest Bragg peak is over half a perfect crystal's. Glassy ones have 0.15 to 0.4 of it, and some lie between.", "The hybrid's gaps of these glasses can miss those of real films by about 2 eV either way. Silica's is 9.9 eV against a measured 8.9 (Afanas'ev and Stesmans, 2000), and MgO's barriers on GaN are 2.3 eV for holes and 0.1 for electrons, against a measured 1.2 and 2.8 (Supardan and colleagues, 2019)."], "quench_ps": 13.8, "partly_crystallised": false, "strongest_bragg_peak_of_the_cations": 0.334, "barriers_ev": {"electrons": -0.325, "holes": 1.586}, "r2scan_gap_at_one_k_point_ev": 1.905, "largest_force_left_ev_angstrom": 0.065, "structure_from_learned_potential": {"lattice_angstrom": [[9.228, 5.328, 0.0], [-9.228, 5.328, 0.0], [0.0, 0.0, 47.411]], "sites_fractional": [["Si", 0.0067, 0.5036, 0.5787], ["Si", 0.1619, 0.829, 0.5779], ["Si", 0.9784, 0.9781, 0.5753], ["Si", 0.1662, 0.3319, 0.5789], ["Si", 0.34, 0.6691, 0.5803], ["Si", 0.3274, 0.1604, 0.5801], ["Si", 0.5021, 0.5044, 0.5768], ["Si", 0.6885, 0.8352, 0.5747], ["Si", 0.5048, 0.0019, 0.581], ["Si", 0.6684, 0.3396, 0.5832], ["Si", 0.8332, 0.6882, 0.5762], ["Si", 0.8356, 0.1681, 0.5786], ["C", 0.173, 0.6687, 0.5652], ["C", 0.3344, 0.9975, 0.5665], ["C", 0.1583, 0.1578, 0.5669], ["C", 0.3324, 0.4995, 0.5652], ["C", 0.5105, 0.8359, 0.5673], ["C", 0.4971, 0.3311, 0.5669], ["C", 0.663, 0.6624, 0.561], ["C", 0.8346, 0.0081, 0.5615], ["C", 0.6685, 0.1718, 0.567], ["C", 0.8355, 0.5092, 0.5682], ["C", 0.0045, 0.8328, 0.5615], ["C", 0.0009, 0.3344, 0.5651], ["Si", 0.168, 0.6668, 0.5253], ["Si", 0.3339, 0.9999, 0.5258], ["Si", 0.1649, 0.1648, 0.5256], ["Si", 0.3327, 0.5001, 0.5253], ["Si", 0.5019, 0.8339, 0.5258], ["Si", 0.4997, 0.3323, 0.526], ["Si", 0.6658, 0.6655, 0.5229], ["Si", 0.8335, 0.002, 0.5232], ["Si", 0.6666, 0.1679, 0.5262], ["Si", 0.8332, 0.5016, 0.5262], ["Si", 0.001, 0.8331, 0.5232], ["Si", 0.0001, 0.3335, 0.5252], ["C", 0.1667, 0.5, 0.5117], ["C", 0.3333, 0.8333, 0.5117], ["C", 0.1667, 1.0, 0.5117], ["C", 0.3333, 0.3333, 0.5117], ["C", 0.5, 0.6667, 0.5117], ["C", 0.5, 0.1667, 0.5117], ["C", 0.6667, 0.5, 0.5117], ["C", 0.8333, 0.8333, 0.5117], ["C", 0.6667, 1.0, 0.5117], ["C", 0.8333, 0.3333, 0.5117], ["C", 0.0, 0.6667, 0.5117], ["C", 0.0, 0.1667, 0.5117], ["Si", 0.1667, 0.5, 0.4718], ["Si", 0.3333, 0.8333, 0.4718], ["Si", 0.1667, 1.0, 0.4718], ["Si", 0.3333, 0.3333, 0.4718], ["Si", 0.5, 0.6667, 0.4718], ["Si", 0.5, 0.1667, 0.4718], ["Si", 0.6667, 0.5, 0.4718], ["Si", 0.8333, 0.8333, 0.4718], ["Si", 0.6667, 1.0, 0.4718], ["Si", 0.8333, 0.3333, 0.4718], ["Si", 0.0, 0.6667, 0.4718], ["Si", 0.0, 0.1667, 0.4718], ["C", 0.1667, 0.6667, 0.4585], ["C", 0.3333, 0.0, 0.4585], ["C", 0.1667, 0.1667, 0.4585], ["C", 0.3333, 0.5, 0.4585], ["C", 0.5, 0.8333, 0.4585], ["C", 0.5, 0.3333, 0.4585], ["C", 0.6667, 0.6667, 0.4585], ["C", 0.8333, 0.0, 0.4585], ["C", 0.6667, 0.1667, 0.4585], ["C", 0.8333, 0.5, 0.4585], ["C", 0.0, 0.8333, 0.4585], ["C", 0.0, 0.3333, 0.4585], ["Si", 0.1667, 0.6667, 0.4187], ["Si", 0.3333, 0.0, 0.4187], ["Si", 0.1667, 0.1667, 0.4187], ["Si", 0.3333, 0.5, 0.4187], ["Si", 0.5, 0.8333, 0.4187], ["Si", 0.5, 0.3333, 0.4187], ["Si", 0.6667, 0.6667, 0.4187], ["Si", 0.8333, 0.0, 0.4187], ["Si", 0.6667, 0.1667, 0.4187], ["Si", 0.8333, 0.5, 0.4187], ["Si", 0.0, 0.8333, 0.4187], ["Si", 0.0, 0.3333, 0.4187], ["C", 1.0, 0.5, 0.4055], ["C", 0.1667, 0.8333, 0.4055], ["C", 0.0, 0.0, 0.4055], ["C", 0.1667, 0.3333, 0.4055], ["C", 0.3333, 0.6667, 0.4055], ["C", 0.3333, 0.1667, 0.4055], ["C", 0.5, 0.5, 0.4055], ["C", 0.6667, 0.8333, 0.4055], ["C", 0.5, 1.0, 0.4055], ["C", 0.6667, 0.3333, 0.4055], ["C", 0.8333, 0.6667, 0.4055], ["C", 0.8333, 0.1667, 0.4055], ["Si", 1.0, 0.5, 0.3656], ["Si", 0.1667, 0.8333, 0.3656], ["Si", 0.0, 0.0, 0.3656], ["Si", 0.1667, 0.3333, 0.3656], ["Si", 0.3333, 0.6667, 0.3656], ["Si", 0.3333, 0.1667, 0.3656], ["Si", 0.5, 0.5, 0.3656], ["Si", 0.6667, 0.8333, 0.3656], ["Si", 0.5, 1.0, 0.3656], ["Si", 0.6667, 0.3333, 0.3656], ["Si", 0.8333, 0.6667, 0.3656], ["Si", 0.8333, 0.1667, 0.3656], ["C", 0.1667, 0.6667, 0.3523], ["C", 0.3333, 0.0, 0.3523], ["C", 0.1667, 0.1667, 0.3523], ["C", 0.3333, 0.5, 0.3523], ["C", 0.5, 0.8333, 0.3523], ["C", 0.5, 0.3333, 0.3523], ["C", 0.6667, 0.6667, 0.3523], ["C", 0.8333, 0.0, 0.3523], ["C", 0.6667, 0.1667, 0.3523], ["C", 0.8333, 0.5, 0.3523], ["C", 0.0, 0.8333, 0.3523], ["C", 0.0, 0.3333, 0.3523], ["H", 0.1667, 0.6667, 0.3297], ["H", 0.3333, 0.0, 0.3297], ["H", 0.1667, 0.1667, 0.3297], ["H", 0.3333, 0.5, 0.3297], ["H", 0.5, 0.8333, 0.3297], ["H", 0.5, 0.3333, 0.3297], ["H", 0.6667, 0.6667, 0.3297], ["H", 0.8333, 0.0, 0.3297], ["H", 0.6667, 0.1667, 0.3297], ["H", 0.8333, 0.5, 0.3297], ["H", 0.0, 0.8333, 0.3297], ["H", 0.0, 0.3333, 0.3297], ["Si", 1.0, 0.4979, 0.9999], ["Si", 0.1657, 0.8303, 0.9994], ["Si", 0.0014, 0.0008, 0.997], ["Si", 0.1726, 0.3357, 0.0032], ["Si", 0.3287, 0.6625, 0.0037], ["Si", 0.3377, 0.1711, 0.9953], ["Si", 0.4982, 0.5074, 0.0011], ["Si", 0.6639, 0.8298, 0.9998], ["Si", 0.4961, 0.997, 0.9989], ["Si", 0.6688, 0.3426, 0.9993], ["Si", 0.8339, 0.6696, 0.9999], ["Si", 0.8325, 0.1654, 0.0002], ["C", 0.1638, 0.6654, 0.0141], ["C", 0.3326, 0.0013, 0.0117], ["C", 0.1693, 0.166, 0.0122], ["C", 0.3337, 0.501, 0.0164], ["C", 0.4986, 0.8327, 0.0131], ["C", 0.4998, 0.3377, 0.0118], ["C", 0.6672, 0.6678, 0.0138], ["C", 0.8318, 0.9979, 0.0121], ["C", 0.6646, 0.1685, 0.0116], ["C", 0.8355, 0.5025, 0.0134], ["C", 0.0013, 0.8352, 0.0125], ["C", 0.0004, 0.3315, 0.0133], ["Si", 0.1655, 0.6666, 0.0536], ["Si", 0.333, 0.0009, 0.0521], ["Si", 0.1675, 0.1656, 0.0524], ["Si", 0.3337, 0.4999, 0.0548], ["Si", 0.5002, 0.8339, 0.0532], ["Si", 0.4994, 0.3336, 0.0523], ["Si", 0.667, 0.6669, 0.0533], ["Si", 0.8334, 0.9994, 0.0525], ["Si", 0.6659, 0.167, 0.0524], ["Si", 0.8336, 0.5005, 0.053], ["Si", 0.0005, 0.8341, 0.0525], ["Si", 0.9997, 0.3328, 0.0533], ["C", 0.1667, 0.5, 0.0663], ["C", 0.3333, 0.8333, 0.0663], ["C", 0.1667, 1.0, 0.0663], ["C", 0.3333, 0.3333, 0.0663], ["C", 0.5, 0.6667, 0.0663], ["C", 0.5, 0.1667, 0.0663], ["C", 0.6667, 0.5, 0.0663], ["C", 0.8333, 0.8333, 0.0663], ["C", 0.6667, 1.0, 0.0663], ["C", 0.8333, 0.3333, 0.0663], ["C", 0.0, 0.6667, 0.0663], ["C", 0.0, 0.1667, 0.0663], ["Si", 0.1667, 0.5, 0.1062], ["Si", 0.3333, 0.8333, 0.1062], ["Si", 0.1667, 1.0, 0.1062], ["Si", 0.3333, 0.3333, 0.1062], ["Si", 0.5, 0.6667, 0.1062], ["Si", 0.5, 0.1667, 0.1062], ["Si", 0.6667, 0.5, 0.1062], ["Si", 0.8333, 0.8333, 0.1062], ["Si", 0.6667, 1.0, 0.1062], ["Si", 0.8333, 0.3333, 0.1062], ["Si", 0.0, 0.6667, 0.1062], ["Si", 0.0, 0.1667, 0.1062], ["C", 0.1667, 0.6667, 0.1195], ["C", 0.3333, 0.0, 0.1195], ["C", 0.1667, 0.1667, 0.1195], ["C", 0.3333, 0.5, 0.1195], ["C", 0.5, 0.8333, 0.1195], ["C", 0.5, 0.3333, 0.1195], ["C", 0.6667, 0.6667, 0.1195], ["C", 0.8333, 0.0, 0.1195], ["C", 0.6667, 0.1667, 0.1195], ["C", 0.8333, 0.5, 0.1195], ["C", 0.0, 0.8333, 0.1195], ["C", 0.0, 0.3333, 0.1195], ["Si", 0.1667, 0.6667, 0.1593], ["Si", 0.3333, 0.0, 0.1593], ["Si", 0.1667, 0.1667, 0.1593], ["Si", 0.3333, 0.5, 0.1593], ["Si", 0.5, 0.8333, 0.1593], ["Si", 0.5, 0.3333, 0.1593], ["Si", 0.6667, 0.6667, 0.1593], ["Si", 0.8333, 0.0, 0.1593], ["Si", 0.6667, 0.1667, 0.1593], ["Si", 0.8333, 0.5, 0.1593], ["Si", 0.0, 0.8333, 0.1593], ["Si", 0.0, 0.3333, 0.1593], ["C", 1.0, 0.5, 0.1725], ["C", 0.1667, 0.8333, 0.1725], ["C", 0.0, 0.0, 0.1725], ["C", 0.1667, 0.3333, 0.1725], ["C", 0.3333, 0.6667, 0.1725], ["C", 0.3333, 0.1667, 0.1725], ["C", 0.5, 0.5, 0.1725], ["C", 0.6667, 0.8333, 0.1725], ["C", 0.5, 1.0, 0.1725], ["C", 0.6667, 0.3333, 0.1725], ["C", 0.8333, 0.6667, 0.1725], ["C", 0.8333, 0.1667, 0.1725], ["Si", 1.0, 0.5, 0.2124], ["Si", 0.1667, 0.8333, 0.2124], ["Si", 0.0, 0.0, 0.2124], ["Si", 0.1667, 0.3333, 0.2124], ["Si", 0.3333, 0.6667, 0.2124], ["Si", 0.3333, 0.1667, 0.2124], ["Si", 0.5, 0.5, 0.2124], ["Si", 0.6667, 0.8333, 0.2124], ["Si", 0.5, 1.0, 0.2124], ["Si", 0.6667, 0.3333, 0.2124], ["Si", 0.8333, 0.6667, 0.2124], ["Si", 0.8333, 0.1667, 0.2124], ["C", 0.1667, 0.6667, 0.2257], ["C", 0.3333, 0.0, 0.2257], ["C", 0.1667, 0.1667, 0.2257], ["C", 0.3333, 0.5, 0.2257], ["C", 0.5, 0.8333, 0.2257], ["C", 0.5, 0.3333, 0.2257], ["C", 0.6667, 0.6667, 0.2257], ["C", 0.8333, 0.0, 0.2257], ["C", 0.6667, 0.1667, 0.2257], ["C", 0.8333, 0.5, 0.2257], ["C", 0.0, 0.8333, 0.2257], ["C", 0.0, 0.3333, 0.2257], ["H", 0.1667, 0.6667, 0.2483], ["H", 0.3333, 0.0, 0.2483], ["H", 0.1667, 0.1667, 0.2483], ["H", 0.3333, 0.5, 0.2483], ["H", 0.5, 0.8333, 0.2483], ["H", 0.5, 0.3333, 0.2483], ["H", 0.6667, 0.6667, 0.2483], ["H", 0.8333, 0.0, 0.2483], ["H", 0.6667, 0.1667, 0.2483], ["H", 0.8333, 0.5, 0.2483], ["H", 0.0, 0.8333, 0.2483], ["H", 0.0, 0.3333, 0.2483], ["N", 0.5475, 0.0921, 0.856], ["O", 0.1674, 0.8133, 0.9647], ["O", 0.9823, 0.5308, 0.8843], ["O", 0.214, 0.8142, 0.9042], ["B", 0.8963, 0.2848, 0.8133], ["B", 0.1354, 0.6723, 0.6962], ["O", 0.6459, 0.8078, 0.9649], ["B", 0.0073, 0.4248, 0.8931], ["O", 0.5246, 0.9892, 0.8094], ["O", 0.1914, 0.1713, 0.8004], ["O", 0.3998, 0.0656, 0.7653], ["La", 0.2892, 0.9457, 0.646], ["O", 0.9472, 0.8353, 0.888], ["O", 0.7805, 0.2854, 0.8001], ["N", 0.5807, 0.9695, 0.9022], ["O", 0.0234, 0.5029, 0.6126], ["O", 0.6503, 0.9323, 0.8432], ["O", 0.9661, 0.0657, 0.8859], ["La", 0.8833, 0.8327, 0.6973], ["O", 0.3131, 0.1517, 0.6149], ["La", 0.7048, 0.1823, 0.6482], ["La", 0.0076, 0.3241, 0.7084], ["O", 0.8007, 0.9514, 0.6666], ["O", 0.7459, 0.6492, 0.6648], ["La", 0.2513, 0.1722, 0.7044], ["O", 0.8329, 0.1671, 0.9653], ["La", 0.2605, 0.4118, 0.781], ["N", 0.3514, 0.1802, 0.9589], ["O", 0.9984, 0.4894, 0.9656], ["O", 0.062, 0.7179, 0.7133], ["B", 0.2403, 0.4219, 0.9034], ["O", 0.6708, 0.7712, 0.7311], ["O", 0.124, 0.8165, 0.6114], ["B", 0.5022, 0.4805, 0.8348], ["O", 0.8273, 0.6696, 0.9657], ["N", 0.6735, 0.3502, 0.6196], ["N", 0.5244, 0.6149, 0.7712], ["O", 0.2609, 0.6962, 0.7823], ["O", 0.6119, 0.6253, 0.8391], ["La", 0.7072, 0.8221, 0.8842], ["La", 0.1023, 0.7598, 0.8596], ["La", 0.1891, 0.4981, 0.6477], ["O", 0.1977, 0.5934, 0.7067], ["N", 0.8302, 0.8337, 0.601], ["La", 0.1751, 0.9797, 0.9341], ["O", 0.5297, 0.5402, 0.6105], ["O", 0.9106, 0.2928, 0.8424], ["O", 0.1414, 0.4338, 0.8856], ["O", 0.136, 0.0249, 0.8598], ["O", 0.848, 0.1465, 0.7424], ["O", 0.2051, 0.3677, 0.9685], ["B", 0.628, 0.7532, 0.7591], ["O", 0.1535, 0.7051, 0.6677], ["O", 0.4384, 0.5677, 0.6692], ["La", 0.1171, 0.246, 0.8472], ["O", 0.8411, 0.1449, 0.6127], ["La", 0.9578, 0.0387, 0.77], ["La", 0.6202, 0.7503, 0.6413], ["N", 0.4769, 0.5378, 0.9649], ["La", 0.0245, 0.1001, 0.6402], ["B", 0.02, 0.9764, 0.8781], ["O", 0.4934, 0.9827, 0.964], ["B", 0.5814, 0.679, 0.9493], ["La", 0.6652, 0.1791, 0.9364], ["B", 0.3189, 0.5069, 0.9583], ["La", 0.6466, 0.0939, 0.7664], ["O", 0.4418, 0.1666, 0.6721], ["O", 0.2604, 0.6959, 0.8326], ["La", 0.3652, 0.1107, 0.8116], ["O", 0.502, 0.9997, 0.6157], ["N", 0.1418, 0.2695, 0.6756], ["B", 0.559, 0.0289, 0.88], ["O", 0.2811, 0.5067, 0.9271], ["O", 0.1951, 0.8495, 0.8087], ["La", 0.4734, 0.3585, 0.6433], ["O", 0.1719, 0.3292, 0.6132], ["O", 0.932, 0.7957, 0.7774], ["N", 0.0105, 0.0134, 0.9613], ["O", 0.3099, 0.6301, 0.9692], ["La", 0.4139, 0.584, 0.7164], ["O", 0.3615, 0.4513, 0.8323], ["La", 0.7474, 0.3744, 0.8585], ["La", 0.1567, 0.8455, 0.7563], ["La", 0.8984, 0.5694, 0.6439], ["La", 0.0217, 0.197, 0.9366], ["La", 0.3749, 0.7861, 0.9299], ["O", 0.3524, 0.6744, 0.6146], ["La", 0.7601, 0.6003, 0.798], ["O", 0.0016, 0.2679, 0.7993], ["O", 0.6824, 0.8827, 0.7763], ["O", 0.9082, 0.3139, 0.9089], ["La", 0.4885, 0.3857, 0.9286], ["O", 0.6781, 0.3784, 0.9056], ["O", 0.1011, 0.9738, 0.6707], ["B", 0.2359, 0.7435, 0.8075], ["O", 0.0714, 0.9936, 0.7336], ["O", 0.2737, 0.3191, 0.8974], ["N", 0.5851, 0.6744, 0.9196], ["O", 0.5437, 0.3793, 0.8288], ["B", 0.5829, 0.0089, 0.836], ["N", 0.8989, 0.3772, 0.6695], ["O", 0.8794, 0.596, 0.835], ["La", 0.9008, 0.5687, 0.9348], ["N", 0.2461, 0.3594, 0.7356], ["O", 0.6785, 0.3625, 0.9645], ["La", 0.4904, 0.7342, 0.8125]]}, "structure_after_r2scan": {"lattice_angstrom": [[9.228, 5.328, 0.0], [-9.228, 5.328, 0.0], [0.0, 0.0, 47.411]], "sites_fractional": [["Si", 0.0062, 0.5022, 0.5788], ["Si", 0.16, 0.8279, 0.5776], ["Si", 0.978, 0.9779, 0.5746], ["Si", 0.1661, 0.3319, 0.5788], ["Si", 0.3387, 0.6684, 0.5803], ["Si", 0.327, 0.1605, 0.5801], ["Si", 0.5012, 0.5036, 0.5767], ["Si", 0.6872, 0.8347, 0.5741], ["Si", 0.5032, 0.0006, 0.581], ["Si", 0.6684, 0.339, 0.5831], ["Si", 0.8324, 0.6877, 0.5758], ["Si", 0.8349, 0.1667, 0.5782], ["C", 0.1718, 0.6679, 0.5652], ["C", 0.3333, 0.997, 0.5666], ["C", 0.1585, 0.1582, 0.5668], ["C", 0.3321, 0.4994, 0.5652], ["C", 0.5087, 0.8352, 0.5673], ["C", 0.4972, 0.3309, 0.567], ["C", 0.6618, 0.6614, 0.561], ["C", 0.8338, 0.0074, 0.5613], ["C", 0.6676, 0.1706, 0.5671], ["C", 0.8354, 0.5081, 0.5683], ["C", 0.0036, 0.8322, 0.5613], ["C", 0.0004, 0.3336, 0.5651], ["Si", 0.168, 0.6667, 0.5254], ["Si", 0.3338, 0.9997, 0.5259], ["Si", 0.1644, 0.1643, 0.5255], ["Si", 0.3325, 0.5, 0.5253], ["Si", 0.502, 0.8337, 0.5258], ["Si", 0.4996, 0.3321, 0.5261], ["Si", 0.6654, 0.6651, 0.5229], ["Si", 0.8334, 0.002, 0.523], ["Si", 0.6665, 0.1678, 0.5263], ["Si", 0.8333, 0.502, 0.5262], ["Si", 0.0011, 0.833, 0.5231], ["Si", 0.0001, 0.3334, 0.5253], ["C", 0.1667, 0.5, 0.5117], ["C", 0.3333, 0.8333, 0.5117], ["C", 0.1667, 1.0, 0.5117], ["C", 0.3333, 0.3333, 0.5117], ["C", 0.5, 0.6667, 0.5117], ["C", 0.5, 0.1667, 0.5117], ["C", 0.6667, 0.5, 0.5117], ["C", 0.8333, 0.8333, 0.5117], ["C", 0.6667, 1.0, 0.5117], ["C", 0.8333, 0.3333, 0.5117], ["C", 0.0, 0.6667, 0.5117], ["C", 0.0, 0.1667, 0.5117], ["Si", 0.1667, 0.5, 0.4718], ["Si", 0.3333, 0.8333, 0.4718], ["Si", 0.1667, 1.0, 0.4718], ["Si", 0.3333, 0.3333, 0.4718], ["Si", 0.5, 0.6667, 0.4718], ["Si", 0.5, 0.1667, 0.4718], ["Si", 0.6667, 0.5, 0.4718], ["Si", 0.8333, 0.8333, 0.4718], ["Si", 0.6667, 1.0, 0.4718], ["Si", 0.8333, 0.3333, 0.4718], ["Si", 0.0, 0.6667, 0.4718], ["Si", 0.0, 0.1667, 0.4718], ["C", 0.1667, 0.6667, 0.4585], ["C", 0.3333, 0.0, 0.4585], ["C", 0.1667, 0.1667, 0.4585], ["C", 0.3333, 0.5, 0.4585], ["C", 0.5, 0.8333, 0.4585], ["C", 0.5, 0.3333, 0.4585], ["C", 0.6667, 0.6667, 0.4585], ["C", 0.8333, 0.0, 0.4585], ["C", 0.6667, 0.1667, 0.4585], ["C", 0.8333, 0.5, 0.4585], ["C", 0.0, 0.8333, 0.4585], ["C", 0.0, 0.3333, 0.4585], ["Si", 0.1667, 0.6667, 0.4187], ["Si", 0.3333, 0.0, 0.4187], ["Si", 0.1667, 0.1667, 0.4187], ["Si", 0.3333, 0.5, 0.4187], ["Si", 0.5, 0.8333, 0.4187], ["Si", 0.5, 0.3333, 0.4187], ["Si", 0.6667, 0.6667, 0.4187], ["Si", 0.8333, 0.0, 0.4187], ["Si", 0.6667, 0.1667, 0.4187], ["Si", 0.8333, 0.5, 0.4187], ["Si", 0.0, 0.8333, 0.4187], ["Si", 0.0, 0.3333, 0.4187], ["C", 1.0, 0.5, 0.4055], ["C", 0.1667, 0.8333, 0.4055], ["C", 0.0, 0.0, 0.4055], ["C", 0.1667, 0.3333, 0.4055], ["C", 0.3333, 0.6667, 0.4055], ["C", 0.3333, 0.1667, 0.4055], ["C", 0.5, 0.5, 0.4055], ["C", 0.6667, 0.8333, 0.4055], ["C", 0.5, 1.0, 0.4055], ["C", 0.6667, 0.3333, 0.4055], ["C", 0.8333, 0.6667, 0.4055], ["C", 0.8333, 0.1667, 0.4055], ["Si", 1.0, 0.5, 0.3656], ["Si", 0.1667, 0.8333, 0.3656], ["Si", 0.0, 0.0, 0.3656], ["Si", 0.1667, 0.3333, 0.3656], ["Si", 0.3333, 0.6667, 0.3656], ["Si", 0.3333, 0.1667, 0.3656], ["Si", 0.5, 0.5, 0.3656], ["Si", 0.6667, 0.8333, 0.3656], ["Si", 0.5, 1.0, 0.3656], ["Si", 0.6667, 0.3333, 0.3656], ["Si", 0.8333, 0.6667, 0.3656], ["Si", 0.8333, 0.1667, 0.3656], ["C", 0.1667, 0.6667, 0.3523], ["C", 0.3333, 0.0, 0.3523], ["C", 0.1667, 0.1667, 0.3523], ["C", 0.3333, 0.5, 0.3523], ["C", 0.5, 0.8333, 0.3523], ["C", 0.5, 0.3333, 0.3523], ["C", 0.6667, 0.6667, 0.3523], ["C", 0.8333, 0.0, 0.3523], ["C", 0.6667, 0.1667, 0.3523], ["C", 0.8333, 0.5, 0.3523], ["C", 0.0, 0.8333, 0.3523], ["C", 0.0, 0.3333, 0.3523], ["H", 0.1667, 0.6667, 0.3297], ["H", 0.3333, 0.0, 0.3297], ["H", 0.1667, 0.1667, 0.3297], ["H", 0.3333, 0.5, 0.3297], ["H", 0.5, 0.8333, 0.3297], ["H", 0.5, 0.3333, 0.3297], ["H", 0.6667, 0.6667, 0.3297], ["H", 0.8333, 0.0, 0.3297], ["H", 0.6667, 0.1667, 0.3297], ["H", 0.8333, 0.5, 0.3297], ["H", 0.0, 0.8333, 0.3297], ["H", 0.0, 0.3333, 0.3297], ["Si", 0.9987, 0.498, 0.9995], ["Si", 0.1667, 0.8298, 0.9998], ["Si", 0.9992, 0.0, 0.9976], ["Si", 0.1713, 0.3353, 0.0027], ["Si", 0.3283, 0.6612, 0.0038], ["Si", 0.335, 0.1679, 0.9955], ["Si", 0.4976, 0.5049, 0.0013], ["Si", 0.6627, 0.8279, 0.9997], ["Si", 0.4959, 0.9956, 0.9994], ["Si", 0.6672, 0.3411, 0.9994], ["Si", 0.8341, 0.6693, 0.0004], ["Si", 0.8325, 0.165, 0.0003], ["C", 0.1635, 0.6642, 0.014], ["C", 0.3326, 0.0004, 0.0119], ["C", 0.1678, 0.1657, 0.0122], ["C", 0.3329, 0.4995, 0.0163], ["C", 0.498, 0.8312, 0.0132], ["C", 0.4982, 0.3351, 0.0119], ["C", 0.6667, 0.6667, 0.0139], ["C", 0.8299, 0.9967, 0.0122], ["C", 0.6646, 0.1679, 0.0116], ["C", 0.8343, 0.5014, 0.0133], ["C", 0.0018, 0.835, 0.0126], ["C", 0.0001, 0.3319, 0.0131], ["Si", 0.1653, 0.6662, 0.0535], ["Si", 0.333, 0.0006, 0.0523], ["Si", 0.1672, 0.1657, 0.0524], ["Si", 0.3334, 0.4995, 0.0547], ["Si", 0.5, 0.8333, 0.0532], ["Si", 0.4991, 0.3332, 0.0524], ["Si", 0.6668, 0.6666, 0.0533], ["Si", 0.8328, 0.9989, 0.0525], ["Si", 0.6659, 0.167, 0.0525], ["Si", 0.8335, 0.5003, 0.053], ["Si", 0.0007, 0.8341, 0.0526], ["Si", 0.9998, 0.333, 0.0531], ["C", 0.1667, 0.5, 0.0663], ["C", 0.3333, 0.8333, 0.0663], ["C", 0.1667, 1.0, 0.0663], ["C", 0.3333, 0.3333, 0.0663], ["C", 0.5, 0.6667, 0.0663], ["C", 0.5, 0.1667, 0.0663], ["C", 0.6667, 0.5, 0.0663], ["C", 0.8333, 0.8333, 0.0663], ["C", 0.6667, 1.0, 0.0663], ["C", 0.8333, 0.3333, 0.0663], ["C", 0.0, 0.6667, 0.0663], ["C", 0.0, 0.1667, 0.0663], ["Si", 0.1667, 0.5, 0.1062], ["Si", 0.3333, 0.8333, 0.1062], ["Si", 0.1667, 1.0, 0.1062], ["Si", 0.3333, 0.3333, 0.1062], ["Si", 0.5, 0.6667, 0.1062], ["Si", 0.5, 0.1667, 0.1062], ["Si", 0.6667, 0.5, 0.1062], ["Si", 0.8333, 0.8333, 0.1062], ["Si", 0.6667, 1.0, 0.1062], ["Si", 0.8333, 0.3333, 0.1062], ["Si", 0.0, 0.6667, 0.1062], ["Si", 0.0, 0.1667, 0.1062], ["C", 0.1667, 0.6667, 0.1195], ["C", 0.3333, 0.0, 0.1195], ["C", 0.1667, 0.1667, 0.1195], ["C", 0.3333, 0.5, 0.1195], ["C", 0.5, 0.8333, 0.1195], ["C", 0.5, 0.3333, 0.1195], ["C", 0.6667, 0.6667, 0.1195], ["C", 0.8333, 0.0, 0.1195], ["C", 0.6667, 0.1667, 0.1195], ["C", 0.8333, 0.5, 0.1195], ["C", 0.0, 0.8333, 0.1195], ["C", 0.0, 0.3333, 0.1195], ["Si", 0.1667, 0.6667, 0.1593], ["Si", 0.3333, 0.0, 0.1593], ["Si", 0.1667, 0.1667, 0.1593], ["Si", 0.3333, 0.5, 0.1593], ["Si", 0.5, 0.8333, 0.1593], ["Si", 0.5, 0.3333, 0.1593], ["Si", 0.6667, 0.6667, 0.1593], ["Si", 0.8333, 0.0, 0.1593], ["Si", 0.6667, 0.1667, 0.1593], ["Si", 0.8333, 0.5, 0.1593], ["Si", 0.0, 0.8333, 0.1593], ["Si", 0.0, 0.3333, 0.1593], ["C", 1.0, 0.5, 0.1725], ["C", 0.1667, 0.8333, 0.1725], ["C", 0.0, 0.0, 0.1725], ["C", 0.1667, 0.3333, 0.1725], ["C", 0.3333, 0.6667, 0.1725], ["C", 0.3333, 0.1667, 0.1725], ["C", 0.5, 0.5, 0.1725], ["C", 0.6667, 0.8333, 0.1725], ["C", 0.5, 1.0, 0.1725], ["C", 0.6667, 0.3333, 0.1725], ["C", 0.8333, 0.6667, 0.1725], ["C", 0.8333, 0.1667, 0.1725], ["Si", 1.0, 0.5, 0.2124], ["Si", 0.1667, 0.8333, 0.2124], ["Si", 0.0, 0.0, 0.2124], ["Si", 0.1667, 0.3333, 0.2124], ["Si", 0.3333, 0.6667, 0.2124], ["Si", 0.3333, 0.1667, 0.2124], ["Si", 0.5, 0.5, 0.2124], ["Si", 0.6667, 0.8333, 0.2124], ["Si", 0.5, 1.0, 0.2124], ["Si", 0.6667, 0.3333, 0.2124], ["Si", 0.8333, 0.6667, 0.2124], ["Si", 0.8333, 0.1667, 0.2124], ["C", 0.1667, 0.6667, 0.2257], ["C", 0.3333, 0.0, 0.2257], ["C", 0.1667, 0.1667, 0.2257], ["C", 0.3333, 0.5, 0.2257], ["C", 0.5, 0.8333, 0.2257], ["C", 0.5, 0.3333, 0.2257], ["C", 0.6667, 0.6667, 0.2257], ["C", 0.8333, 0.0, 0.2257], ["C", 0.6667, 0.1667, 0.2257], ["C", 0.8333, 0.5, 0.2257], ["C", 0.0, 0.8333, 0.2257], ["C", 0.0, 0.3333, 0.2257], ["H", 0.1667, 0.6667, 0.2483], ["H", 0.3333, 0.0, 0.2483], ["H", 0.1667, 0.1667, 0.2483], ["H", 0.3333, 0.5, 0.2483], ["H", 0.5, 0.8333, 0.2483], ["H", 0.5, 0.3333, 0.2483], ["H", 0.6667, 0.6667, 0.2483], ["H", 0.8333, 0.0, 0.2483], ["H", 0.6667, 0.1667, 0.2483], ["H", 0.8333, 0.5, 0.2483], ["H", 0.0, 0.8333, 0.2483], ["H", 0.0, 0.3333, 0.2483], ["N", 0.5471, 0.081, 0.8577], ["O", 0.1722, 0.8148, 0.9649], ["O", 0.974, 0.525, 0.8857], ["O", 0.2134, 0.8167, 0.9034], ["B", 0.8932, 0.2812, 0.8132], ["B", 0.1313, 0.6707, 0.6962], ["O", 0.6446, 0.8027, 0.9647], ["B", 0.0025, 0.4201, 0.8938], ["O", 0.5251, 0.9864, 0.8103], ["O", 0.1882, 0.165, 0.8004], ["O", 0.392, 0.0565, 0.7664], ["La", 0.2862, 0.9453, 0.645], ["O", 0.9525, 0.8323, 0.8869], ["O", 0.7791, 0.2858, 0.8003], ["N", 0.5814, 0.9573, 0.9038], ["O", 0.0222, 0.5005, 0.6127], ["O", 0.6473, 0.9217, 0.8437], ["O", 0.9736, 0.0633, 0.8855], ["La", 0.8786, 0.8277, 0.6969], ["O", 0.3127, 0.1519, 0.615], ["La", 0.7042, 0.1807, 0.6474], ["La", 0.0014, 0.3225, 0.7084], ["O", 0.7945, 0.9455, 0.6662], ["O", 0.74, 0.6441, 0.6644], ["La", 0.2438, 0.1676, 0.7038], ["O", 0.8358, 0.1678, 0.9654], ["La", 0.258, 0.4004, 0.7802], ["N", 0.3442, 0.1729, 0.9588], ["O", 0.9943, 0.4928, 0.9651], ["O", 0.0557, 0.7144, 0.7132], ["B", 0.2408, 0.4236, 0.903], ["O", 0.67, 0.7618, 0.7317], ["O", 0.1201, 0.8152, 0.6112], ["B", 0.4972, 0.4715, 0.8352], ["O", 0.8297, 0.6724, 0.9662], ["N", 0.6745, 0.3504, 0.6197], ["N", 0.5284, 0.6073, 0.7727], ["O", 0.2565, 0.689, 0.7813], ["O", 0.6064, 0.6152, 0.8398], ["La", 0.7103, 0.8128, 0.8852], ["La", 0.098, 0.7484, 0.8594], ["La", 0.1884, 0.496, 0.6473], ["O", 0.1943, 0.5933, 0.7071], ["N", 0.829, 0.8333, 0.6003], ["La", 0.1626, 0.9711, 0.935], ["O", 0.5285, 0.5379, 0.6104], ["O", 0.9108, 0.2922, 0.8423], ["O", 0.1392, 0.4357, 0.8861], ["O", 0.1347, 0.0189, 0.8572], ["O", 0.8421, 0.1417, 0.7424], ["O", 0.2043, 0.3666, 0.9677], ["B", 0.6269, 0.745, 0.7597], ["O", 0.1536, 0.7057, 0.6679], ["O", 0.4333, 0.562, 0.6691], ["La", 0.115, 0.2443, 0.8472], ["O", 0.8397, 0.1423, 0.6123], ["La", 0.9479, 0.0297, 0.7698], ["La", 0.6166, 0.7475, 0.6406], ["N", 0.4768, 0.5336, 0.965], ["La", 0.0202, 0.0967, 0.6396], ["B", 0.0237, 0.9723, 0.8765], ["O", 0.4935, 0.9809, 0.9645], ["B", 0.5902, 0.6717, 0.9498], ["La", 0.6643, 0.1733, 0.9371], ["B", 0.322, 0.506, 0.9582], ["La", 0.6393, 0.0906, 0.7668], ["O", 0.4367, 0.1627, 0.6724], ["O", 0.2566, 0.6838, 0.8317], ["La", 0.3552, 0.0988, 0.8134], ["O", 0.5006, 0.998, 0.6158], ["N", 0.1308, 0.2622, 0.6757], ["B", 0.5599, 0.0167, 0.8814], ["O", 0.2929, 0.5116, 0.9263], ["O", 0.1896, 0.8381, 0.8088], ["La", 0.4751, 0.3587, 0.6435], ["O", 0.1723, 0.3286, 0.6133], ["O", 0.9274, 0.7901, 0.7778], ["N", 0.0043, 0.0113, 0.9617], ["O", 0.3108, 0.6273, 0.9692], ["La", 0.4117, 0.5826, 0.7162], ["O", 0.3569, 0.4441, 0.8328], ["La", 0.7408, 0.3637, 0.8589], ["La", 0.1513, 0.8417, 0.7567], ["La", 0.8967, 0.5692, 0.6434], ["La", 0.0193, 0.1913, 0.9364], ["La", 0.3635, 0.7867, 0.9315], ["O", 0.3511, 0.6735, 0.6148], ["La", 0.7569, 0.5894, 0.7981], ["O", 0.9939, 0.2571, 0.7993], ["O", 0.6741, 0.8755, 0.776], ["O", 0.9044, 0.3048, 0.9087], ["La", 0.4803, 0.3775, 0.9285], ["O", 0.6662, 0.362, 0.9053], ["O", 0.0965, 0.9698, 0.6702], ["B", 0.2315, 0.7333, 0.8068], ["O", 0.0659, 0.9903, 0.7337], ["O", 0.2697, 0.318, 0.8964], ["N", 0.6096, 0.6598, 0.9207], ["O", 0.5362, 0.368, 0.8292], ["B", 0.5816, 0.0013, 0.8369], ["N", 0.8932, 0.3772, 0.6703], ["O", 0.8741, 0.5887, 0.8357], ["La", 0.8824, 0.5598, 0.9346], ["N", 0.2498, 0.3582, 0.7351], ["O", 0.6733, 0.3596, 0.9644], ["La", 0.4878, 0.7268, 0.813]]}, "definitions": "The barrier for holes is the channel's valence edge less the insulator's, and that for electrons is the insulator's conduction edge less the channel's. By our own rule, the glass's valence edge passes over one filled level for every 20 anions, which in oxides usually puts it 0.2 to 0.7 eV under the highest, and with nitrogen can put it further. Its conduction edge passes over up to as many empty levels that are spread over fewer than ten atoms.", "run_times": ["r²SCAN and HSE06 on the channel's crystal (8 atoms): 8 s on 16 vCPUs (Intel Xeon).", "melt, quench and vibrations of the glass with PET-MAD, 6 runs (104 atoms): 1,012 to 1,452 s each on 4 vCPUs (Intel Xeon).", "r²SCAN relaxation of the glass in the DFT code, 6 runs (104 atoms): 184 to 1,135 s each on 16 vCPUs (AMD EPYC, Intel Xeon).", "levels of the glass in the DFT code, once with HSE06 and twice with dielectric-dependent PBE0, 6 runs (104 atoms): 271 to 829 s each on 16 vCPUs (AMD EPYC, Intel Xeon).", "melt and quench of the insulator on the channel with PET-MAD, 10 runs (274 atoms): 1,111 to 4,411 s each on 16 vCPUs (AMD EPYC).", "r²SCAN relaxation of the stack in the DFT code, 10 runs (370 atoms): 212 to 639 s each on 16 vCPUs (AMD EPYC, Intel Xeon)."]}